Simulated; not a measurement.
{"formula": "PtAs2", "space_group": "Pa-3", "property": "sound speeds, the Debye temperature, and rough estimates of the thermal conductivity", "method": {"name": "Christoffel's equation for sound, starting from the crystal as relaxed in vdW-DF3-opt2", "program": "VASP 6.6.1", "run_in": "vdW-DF3-opt2", "by_quantity": ["Debye temperature, longitudinal speed of sound, transverse speed of sound: vdW-DF3-opt2, from the elastic constants"], "in_general": "The elastic constants, from strained cells in the ground state's own method, give the speeds and the Debye temperature. Cahill's model gives the conductivity of a glass, and Slack's formula a rough one for the crystal, with no scattering calculated and the anharmonicity guessed from Poisson's ratio. In our test on 51 measured crystals, with r²SCAN's elastic constants, Slack's was typically off by a factor of 2.6, either way. The ground state's own program gives the stresses. Our own scripts fit the elastic constants to them, and apply the published formulas."}, "values": {"longitudinal_sound_speed_of_a_polycrystal_in_km/s": 4.97, "shear_sound_speed_of_a_polycrystal_in_km/s": 2.88, "Debye_mean_of_the_sound_speeds_in_km/s": 3.18, "highest_sound_speed_in_any_direction_in_km/s": 5.38, "lowest_sound_speed_in_any_direction_in_km/s": 2.58, "acoustic_impedance_of_a_polycrystal_in_MRayl": 51.9, "Debye_temperature_from_the_elastic_constants_in_K": 359, "least_lattice_thermal_conductivity_at_300_K_by_Cahill's_model_in_W/(m_K)": 0.79, "lattice_thermal_conductivity_at_300_K_by_Slack's_formula_in_W/(m_K)": 13.1}, "structure": {"cell": {"a": 6.029}, "sites": [["Pt", "4a", 0, 0, 0], ["As", "8c", 0.3835, 0.3835, 0.3835]], "relaxed_in": "vdW-DF3-opt2", "starting_structure": "a measured one from the Crystallography Open Database"}, "notes_on_the_results": {"notes": ["Sound, from the elastic constants by VASP's vdW-DF3-opt2: in a polycrystal 4.97 km/s lengthwise and 2.88 in shear, from a bulk modulus of 142 GPa, a shear modulus of 86.9 GPa and a density of 10.46 g/cm³. Its acoustic impedance is 51.9 MRayl.", "The three waves' speeds in km/s are 5.38, 2.58 and 2.58 along a. Over all directions they range from 2.58 to 5.38.", "Debye temperature: 359 K, from a mean speed of 3.18 km/s, which is over the single crystal's directions and weights the slowest waves most.", "Cahill's model gives 0.79 W/(m K) at 300 K for the conductivity that its lattice would have as a glass, which is roughly the least that it could have.", "Slack's formula gives 13 W/(m K) at 300 K, for 12 atoms in the primitive cell and a Grüneisen parameter of 1.48, which is only guessed from Poisson's ratio, 0.25. No scattering of phonons was calculated."]}, "run_times": {"this_calculation": ["The learned potential PET-OMat, finite-difference Hessian to precondition DFT's relaxation, 2 runs (12 atoms): 11 to 13 s each on 4 vCPUs (AMD EPYC).", "VASP, vdW-DF3-opt2 relaxation in a fixed cell for the elastic constants, 2 runs (12 atoms, 10×10×10 k-mesh, 3 steps): 27 to 33 min each on 16 vCPUs.", "Together these used 16 vCPU-hours."]}}